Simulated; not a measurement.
{"formula": "Ca2Ni2GeSi", "space_group": "P4mm", "property": "band gap", "method": {"name": "HSE06, without phonons or spin–orbit coupling", "program": "dft", "known_error": "In our tests HSE06 closed several narrow gaps, of up to 0.3 eV, and an optical one of 0.75 eV. A zero can also be false where the real crystal has a lower symmetry."}, "values": {"band_gap_eV": 0.0}, "structure": {"cell": {"a": 4.117, "c": 6.623}, "sites": [["Ca", "1a", 0, 0, 0], ["Ca", "1b", 0.5, 0.5, 0.3546], ["Ni", "2c", 0.5, 0, 0.6832], ["Ge", "1a", 0, 0, 0.4939], ["Si", "1b", 0.5, 0.5, 0.8486]], "relaxed_in": "r²SCAN", "starting_structure": "a calculated one from the Open Quantum Materials Database"}, "ground_state": {"method": "r²SCAN", "program": "dft", "energy_above_hull_meV_per_atom": 68, "band_gap_eV": 0.0, "magnetic_order": "none"}, "run_times": {"this_property": ["HSE06 single point with band energies (6 atoms, 128 k-points, bands at 5 k-points): 19 s on 16 vCPUs (AMD EPYC)."]}}